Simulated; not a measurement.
{"formula": "ScZrRuAl", "space_group": "P4mm", "property": "plasma frequency and Fermi velocity", "method": {"name": "r²SCAN", "program": "The DFT code and BoltzTraP2 26.3.1", "known_error": "In our tests on 28 metals, its plasma frequencies missed the measured ones by 13% in the median and were mostly too high, most of all in the magnets Fe and FeSn, at 1.7 and 2.6 times the measured."}, "notes": ["BoltzTraP2 interpolated the bands from 256 irreducible k-points. The sums over the Fermi surface are at 300 K, without spin–orbit coupling. The plasma frequency is Drude's, unscreened. All electrons are taken to have one mean free path λ, which isn't calculated. Correlations that make electrons heavier are left out."], "structure": {"cell": {"a": 3.275, "c": 6.723}, "sites": [["Sc", "1a", 0, 0, 0], ["Zr", "1a", 0, 0, 0.4652], ["Ru", "1b", 0.5, 0.5, 0.229], ["Al", "1b", 0.5, 0.5, 0.7334]], "relaxed_in": "r²SCAN", "starting_structure": "a calculated one from the Alexandria database"}, "values": {"plasma_frequency_eV": 1.72, "rms_fermi_velocity_1e5_m_per_s": 2.8, "resistivity_times_mean_free_path_1e-16_ohm_m2": 51.2, "lowest_plasma_frequency_eV": 1.68, "highest_plasma_frequency_eV": 1.81, "resistivity_times_mean_free_path_along_best_axis_1e-16_ohm_m2": 46.5, "resistivity_times_mean_free_path_along_worst_axis_1e-16_ohm_m2": 54.0}, "ground_state": {"method": "r²SCAN", "program": "dft", "energy_above_hull_meV_per_atom": 28, "magnetic_order": "none"}, "notes_on_the_results": {"notes": ["The plasma frequency is 1.68 eV in the ab plane and 1.81 along c, with a root mean square of 1.72. On their own k-mesh, these sums have 0.26 states per eV and atom at the Fermi level.", "The resistivity times λ is 54.0 × 10⁻¹⁶ Ω m² in the ab plane and 46.5 along c, with a harmonic mean of 51.2."]}, "run_times": {"this_property": ["r²SCAN single point with band energies, 3 runs (4 atoms, 576 k-points): from 11 s (bands at 108 k-points) to 20 s (bands at 320 k-points) on 4 vCPUs (AMD EPYC), summing to 46 s.", "BoltzTraP2, band interpolation and Boltzmann transport, 2 runs (4 atoms, 5 bands): 5 s (108 irreducible k-points) and 7 s (256 irreducible k-points) on 4 vCPUs (AMD EPYC).", "Together these used 3.9 vCPU-minutes."]}}